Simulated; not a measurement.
{"formula": "Ba2CaV2Si4O14", "space_group": "P1", "property": "effective masses", "method": {"name": "r²SCAN+U without spin–orbit coupling or phonons, as the bare bands' conductivity masses, averaged over each edge's carriers at 300 K", "program": "The DFT code and BoltzTraP2 26.3.1"}, "notes": ["A carrier's mass is the harmonic mean over directions.", "The distance to the next band is the least at one k-point, among the states within 0.1 eV of the edge.", "A density-of-states mass is that of one band with both spins which would hold as many carriers.", "The moments are held in their order, which a real crystal may have lost at 300 K. Another order, even of nearly the same energy, can halve or double a heavy mass.", "Values are capped at 50 mₑ. A heavier mass is only rough, and the interpolation's noise can make it far too light.", "These masses can depend strongly on the U, and with the same U two codes differed by a quarter in one of our tests. Real carriers in such a crystal may hop as small polarons, which are left out.", "Coordinates of k are in the reciprocal axes of the conventional cell.", "The remaining notes are on the crystal's structure and ground state.", "In our tests on oxides, the gap in r²SCAN with a U missed measured ones by 0.5 eV on average, and was about as often too wide as too narrow.", "r²SCAN+U can choose the wrong magnetic order, or give one to a crystal that really has none."], "caution": "Some of these results are doubtful; see the notes after them.", "values": {"electron_mass_mₑ": 11, "electron_masses_by_direction_mₑ": {"along a": 3.8, "at 2° from the normal to the ac plane": "over 50", "normal to the ab plane": "over 50"}, "electron_density_of_states_mass_mₑ": 9.7, "effective_density_of_conduction_states_at_300_K_per_cm3": 7.6e+20, "conduction_bottom_at": "zone-boundary point k = (0, 0.5, −0.5)", "distance_to_the_next_conduction_band_of_its_spin_eV": 0.44, "distance_to_the_conduction_bottom_of_the_other_spin_eV": 0.02, "hole_mass_mₑ": 33, "hole_masses_by_direction_mₑ": {"at 17° from a": 18, "at 17° from the normal to the ac plane": 31, "at 2° from the normal to the ab plane": "over 50"}, "hole_density_of_states_mass_mₑ": 15, "effective_density_of_valence_states_at_300_K_per_cm3": 1.5e+21, "valence_top_at": "zone-boundary point k = (−0.5, 0.5, 0.5)", "distance_to_the_next_valence_band_of_its_spin_eV": 0.32, "distance_to_the_valence_top_of_the_other_spin_eV": 0.0}, "structure": {"cell": {"a": 5.82, "b": 7.223, "c": 8.025, "alpha": 89.93, "beta": 105.9, "gamma": 102.42}, "sites": [["Ba", "1a", 0, 0, 0], ["Ba", "1a", 0.3619, 0.4824, 0.8616], ["Ca", "1a", 0.1858, 0.2658, 0.4064], ["V", "1a", 0.0326, 0.6358, 0.2603], ["V", "1a", 0.2806, 0.8626, 0.5765], ["Si", "1a", 0.5536, 0.7885, 0.2105], ["Si", "1a", 0.6406, 0.2251, 0.2372], ["Si", "1a", 0.7091, 0.2696, 0.6352], ["Si", "1a", 0.7448, 0.7219, 0.6166], ["O", "1a", 0.0336, 0.8132, 0.7016], ["O", "1a", 0.148, 0.9242, 0.3529], ["O", "1a", 0.1647, 0.578, 0.4841], ["O", "1a", 0.2676, 0.6873, 0.1257], ["O", "1a", 0.3864, 0.2895, 0.1834], ["O", "1a", 0.4413, 0.1592, 0.6498], ["O", "1a", 0.5912, 0.8057, 0.7275], ["O", "1a", 0.5966, 0.0074, 0.1516], ["O", "1a", 0.6426, 0.7794, 0.4187], ["O", "1a", 0.6728, 0.4912, 0.6211], ["O", "1a", 0.7202, 0.6886, 0.1242], ["O", "1a", 0.7478, 0.2077, 0.4485], ["O", "1a", 0.8724, 0.3451, 0.1809], ["O", "1a", 0.9452, 0.2565, 0.7848]], "relaxed_in": "r²SCAN+U (U = 1 eV on V)", "starting_structure": "a calculated one from the Alexandria database"}, "ground_state": {"method": "r²SCAN+U", "program": "dft", "energy_above_hull_meV_per_atom": 96, "magnetic_order": "ferrimagnetic"}, "notes_on_the_results": {"notes": ["Electrons, whose edge lies at the zone-boundary point k = (0, 0.5, −0.5): 3.75 mₑ along a, 110 at 2° from the normal to the ac plane and 390 normal to the ab plane, with a harmonic mean of 10.8. Their density-of-states mass, that of one band with both spins which would hold as many carriers as all their valleys do, is 9.71 mₑ. At the edge's own wavevector, the next band of its spin lies 0.77 eV higher. Among the states within 0.1 eV of the edge, that vertical distance falls to about 0.44 eV. The other spin's edge lies about 0.02 eV higher.", "Holes, whose edge lies at the zone-boundary point k = (−0.5, 0.5, 0.5): 17.8 mₑ at 17° from a, 31.0 at 17° from the normal to the ac plane and 310 at 2° from the normal to the ab plane, with a harmonic mean of 32.7. Their density-of-states mass, that of one band with both spins which would hold as many carriers as all their valleys do, is 15.2 mₑ. At the edge's own wavevector, the next band of its spin lies 0.46 eV lower. Among the states within 0.1 eV of the edge, that vertical distance falls to about 0.32 eV. The other spin's edge lies at about the same level.", "The gap of these bands, 1.87 eV, is well under HSE06's, 3.35, but HSE06 can overstate the gaps of such compounds, so either may be the nearer.", "The remaining notes are on the crystal's structure and ground state.", "Its opposed V moments are equal, as in an antiferromagnet, and it counts as ferrimagnetic only because no symmetry relates their sites."], "on_the_method": {"known_error": "We have no test on magnets or on bands as narrow as its electrons' and holes', whose masses depend strongly on the functional and the U, and whose real carriers often hop as small polarons."}}, "run_times": {"this_property": ["r²SCAN+U single point with band energies, 5 runs (23 atoms, 144 k-points, spin-polarised): from 49 s (bands at 1 k-point) to 2.1 min (bands at 320 k-points) on 16 vCPUs (AMD EPYC), summing to 8.1 min.", "BoltzTraP2, band interpolation and Boltzmann transport (23 atoms, 8 bands, 227 irreducible k-points): 5 s on 4 vCPUs (AMD EPYC).", "Together these used 2.2 vCPU-hours."]}}